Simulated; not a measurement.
{"molecule": "HfCl4", "what": "The cross section and rate for the ionisation of hafnium tetrachloride by electrons, with its polarisability, in the gas", "formula": "Cl4Hf", "about": "Each species is calculated as one molecule in vacuum, in its lowest form found. Molecules are chosen to fill series, and some have never been made.", "series": ["The ions of MCl4, in the gas", "The ions of HfCl3X, in the gas", "The ions of HfX4, in the gas", "The ions of HfCp₄₋ₙClₙ, in the gas", "The ions of HfH₄₋ₙClₙ, in the gas", "The ions of HfMe₄₋ₙClₙ, in the gas", "The ions of Hf(CF3)₄₋ₙClₙ, in the gas", "The ions of Hf(vinyl)₄₋ₙClₙ, in the gas", "The ions of Hf(SiH3)₄₋ₙClₙ, in the gas", "The ions of HfF₄₋ₙClₙ, in the gas", "The ions of HfClₙ, in the gas", "The ions of HfCl₄₋ₙBrₙ, in the gas", "The ions of HfCl₄₋ₙIₙ, in the gas", "The ions of HfCl₄₋ₙ(NCO)ₙ, in the gas", "The ions of HfCl₄₋ₙ(NH2)ₙ, in the gas", "The ions of HfCl₄₋ₙ(NHMe)ₙ, in the gas", "The ions of HfCl₄₋ₙ(NMe2)ₙ, in the gas", "The ions of HfCl₄₋ₙ(NEtMe)ₙ, in the gas", "The ions of HfCl₄₋ₙ(NEt2)ₙ, in the gas", "The ions of HfCl₄₋ₙ(OH)ₙ, in the gas", "The ions of HfCl₄₋ₙ(OMe)ₙ, in the gas", "The ions of HfCl₄₋ₙ(OEt)ₙ, in the gas", "The ions of HfCl₄₋ₙ(OiPr)ₙ, in the gas", "The ions of HfCl₄₋ₙ(OtBu)ₙ, in the gas", "The ions of HfCl₄₋ₙ(SMe)ₙ, in the gas"], "method": {"structure": "The lowest form found of the neutral, a singlet, from starts that the learned potential OrbMol-v2 proposed. It was relaxed in ωB97X-D3(BJ), in PySCF.", "cross_section": "The binary-encounter-Bethe (BEB) model of Kim and Rudd (Phys. Rev. A 50, 3954), a formula with no fitted constant, on the binding and kinetic energies of Hartree–Fock orbitals from PySCF 2.15.1. Those are in def2-TZVP. The level with the largest share (94%) of the orbital that ωB97X-D3(BJ)'s ion lacks is moved to ωB97M-V's vertical ionisation energy, as is any that lies above that, and the others keep Hartree–Fock's energies, which are often too deep. The rates depend strongly on those levels, so they're rougher than the peak. It's the total over all the ions that a collision gives, but leaves out excitation followed by autoionisation. Orbitals of like energies are listed together. Atoms beyond Ne have that basis uncontracted, and SBKJC core potentials, after Huo and Kim (Chem. Phys. Lett. 319, 576). Ionisation from those cores is left out.", "on_G₀W₀'s_levels": "The same sum, on ωB97X-D3(BJ)'s orbitals in that basis, with their binding energies from PySCF's G₀W₀ (density-fitted, by analytic continuation), and with no level moved. Each estimates a band of the photoelectron spectrum, without spin–orbit coupling, though beyond about 20 eV a real band often breaks up into satellites. Levels that DFT puts deeper than 40 eV only keep DFT's energies, and are marked so. A level's make-up is Löwdin's, in the free atoms' orbitals.", "dipole_and_polarisability": "ωB97M-V without its VV10 term, in PySCF, with all electrons in x2c-TZVPPall and diffuse functions. The polarisability is the electronic part alone, from the dipole in small static fields."}, "checks_against_measurements": ["On 1 measured peak cross section of a transition metal's compound, BEB on Hartree–Fock's levels is off by 0.30 Å² (2.0%), but that is too few to judge. BEB on G₀W₀'s levels is off by 9.7%.", "The rates, and the cross sections away from the peak, aren't checked.", "On 23 measured first photoelectron bands of transition metals' compounds (mostly closed shells), G₀W₀ is off by a mean of 0.25 eV (2.6%) and at most 0.7 eV, which passes the limit of 5% that was set beforehand. Their deeper levels aren't checked.", "On 16 measured polarisabilities (of hydrides, halides, three metallocenes and OsO4), ωB97M-V is off by a mean of 0.31 Å³ (3.6%), which passes the limit of 6% that was set beforehand, as do its trends. It had no case like this one, so this counts as unchecked."], "vertical_ionisation_energy_eV": {"ωB97M-V": 11.99, "PBE0-D3(BJ)": 11.47, "r²SCAN-D4": 11.15, "B2GP-PLYP-D3(BJ)": 11.83, "CCSD(T)": 12.06}, "Hartree–Fock_orbitals_[binding_eV,kinetic_eV,electrons]": [[13.0, 23.7, 6, "moved to the ionisation energy"], [13.7, 22.1, 6], [14.2, 21.4, 4], [14.7, 26.1, 6], [15.4, 23.0, 2], [29.7, 16.2, 6], [30.2, 14.6, 2], [47.7, 43.0, 6], [84.4, 33.2, 2]], "BEB_cross_section_Å²": {"12 eV": 0.00214, "15 eV": 1.35, "20 eV": 5.43, "30 eV": 10.5, "50 eV": 14.6, "70 eV": 15.3, "100 eV": 14.8, "200 eV": 11.6, "500 eV": 6.7, "1000 eV": 4.04}, "its_peak": {"eV": 72, "Å²": 15.4}, "BEB_rate_coefficient_for_Maxwellian_electrons_m³_per_s": {"kT = 2 eV": {"value": 1.9e-16, "with_the_methods'_highest_and_lowest_ionisation_energies": [1.8e-16, 2.7e-16]}, "kT = 3 eV": {"value": 2.2e-15, "with_the_methods'_highest_and_lowest_ionisation_energies": [2.1e-15, 2.7e-15]}, "kT = 5 eV": {"value": 1.8e-14, "with_the_methods'_highest_and_lowest_ionisation_energies": [1.7e-14, 2e-14]}, "kT = 10 eV": {"value": 1e-13, "with_the_methods'_highest_and_lowest_ionisation_energies": [1e-13, 1.1e-13]}}, "on_G₀W₀'s_levels": {"G₀W₀_levels_[binding_eV,kinetic_eV,electrons,make-up]": [[12.2, 24.0, 6, "100% Cl 3p"], [12.9, 22.5, 6, "96% Cl 3p"], [13.3, 21.7, 4, "79% Cl 3p, 21% Hf 5d"], [13.6, 26.3, 6, "81% Cl 3p"], [14.4, 23.0, 2, "84% Cl 3p"], [25.1, 15.9, 8, "90% Cl 3s"], [43.3, 43.0, 6, "98% Hf 5p", "DFT's"], [75.6, 33.6, 2, "98% Hf 5s", "DFT's"]], "BEB_cross_section_Å²": {"15 eV": 1.96, "20 eV": 6.4, "30 eV": 12.0, "50 eV": 16.3, "70 eV": 17.0, "100 eV": 16.3, "200 eV": 12.6, "500 eV": 7.26, "1000 eV": 4.36}, "its_peak": {"eV": 70, "Å²": 17.0}, "BEB_rate_coefficient_for_Maxwellian_electrons_m³_per_s": {"kT = 2 eV": 2.4e-16, "kT = 3 eV": 2.7e-15, "kT = 5 eV": 2.1e-14, "kT = 10 eV": 1.2e-13}, "agreement": "Its first level, at 12.20 eV, is 2% above ωB97M-V's vertical ionisation energy without its spin–orbit shift. Its peak is 11% above that on Hartree–Fock's levels, and its rate at kT = 3 eV is 22% above theirs."}, "in_ωB97M-V": {"dipole_moment_D": 0.0, "mean_polarisability_Å³": 13.9}, "atoms_in_ωB97X-D3(BJ)_Å": "Hf 0.000 0.000 0.000; Cl 0.552 -2.245 0.126; Cl 0.095 0.699 -2.205; Cl 1.496 1.234 1.264; Cl -2.143 0.314 0.818", "run_times": ["ωB97X-D3(BJ) relaxations of a neutral species, with its vibrations, and its single points in four functionals and with spin–orbit coupling, and its ions at that structure, its Hartree–Fock orbitals and its dipole in small fields, in PySCF (5 atoms): 891 s on 8 vCPUs (AMD EPYC).", "ωB97X-D3(BJ) single points of a neutral and its cation, with the neutral's Hartree–Fock orbitals and G0W0 levels, in PySCF (5 atoms): 79 s on 4 vCPUs (Intel Xeon)."]}